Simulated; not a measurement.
{"formula": "SnGeO4", "space_group": "Cmmm", "property": "Seebeck coefficient against doping and temperature", "of": {"carriers": "electrons"}, "method": {"name": "Boltzmann equation at a constant relaxation time, on HSE06's bands with spin–orbit coupling, as our own script fitted them to its levels and r²SCAN's", "program": "The DFT code and BoltzTraP2 26.3.1"}, "notes": ["BoltzTraP2 interpolated the bands from 258 k-points that symmetry leaves distinct, and misses further points near the edges by about 1 meV.", "Each mass is that of one parabolic band with as many electrons and the same conductivity or Seebeck coefficient.", "The values without an axis are for grains of all orientations side by side.", "While one sign of carrier conducts, the coefficient depends on how the relaxation time changes with energy, and not on its length. The second set of values has scattering in proportion to the density of states, which in doped crystals missed measurements by more, nearly always falling short, and sometimes had the wrong sign.", "The highest power factor is sought among the dopings of 10¹⁷ to 10²¹ per cm³ that give the coefficient the carriers' own sign, and leave the Fermi level within 0.5 eV of the gap.", "Doping only moves the Fermi level in the static crystal's bands, which is crude at 10²¹ per cm³. Phonon drag and polarons are left out, and whether the crystal can be so doped or so heated isn't calculated.", "The remaining notes are on the crystal's structure and ground state.", "The gap of an oxide of Zn, Cd, In or tetravalent Sn in r²SCAN is often half the real one."], "caution": "Some of these results are doubtful; see the notes after them.", "values": {"net_doping_per_cm3": [1e+18, 1e+19, 1e+20, 1e+21], "seebeck_coefficient_microvolt_per_K": {"300 K": [-310, -133, -35, null], "600 K": [-400, -210, -68, null], "900 K": [-453, -260, -98, null]}, "seebeck_coefficient_with_scattering_by_density_of_states_microvolt_per_K": {"300 K": [-262, -98, -19, null], "600 K": [-351, -165, -40, null], "900 K": [-403, -211, -61, null]}, "seebeck_coefficient_by_axis_microvolt_per_K": {"a": {"300 K": [-310, -133, -35, null], "600 K": [-400, -210, -68, null], "900 K": [-453, -260, -98, null]}, "b": {"300 K": [-310, -133, -35, null], "600 K": [-399, -209, -68, null], "900 K": [-453, -259, -98, null]}, "c": {"300 K": [-311, -134, -35, null], "600 K": [-400, -210, -68, null], "900 K": [-454, -260, -98, null]}}, "conductivity_over_relaxation_time_1e18_per_ohm_m_s": {"300 K": [0.12, 1.1, 10, null], "600 K": [0.11, 1.1, 10, null], "900 K": [0.11, 1.1, 10, null]}, "conductivity_over_relaxation_time_by_axis_1e18_per_ohm_m_s": {"a": {"300 K": [0.11, 1.1, 10, null], "600 K": [0.11, 1.1, 10, null], "900 K": [0.11, 1.1, 9.9, null]}, "b": {"300 K": [0.1, 0.99, 8.9, null], "600 K": [0.098, 0.96, 8.8, null], "900 K": [0.094, 0.94, 8.7, null]}, "c": {"300 K": [0.13, 1.3, 12, null], "600 K": [0.13, 1.3, 12, null], "900 K": [0.13, 1.3, 12, null]}}, "fermi_level_above_the_conduction_band_bottom_eV": {"300 K": [-0.02, 0.06, 0.31, null], "600 K": [-0.11, 0.03, 0.3, null], "900 K": [-0.21, -0.02, 0.29, null]}, "conductivity_mass_in_electron_masses": {"300 K": [0.24, 0.25, 0.27, null], "600 K": [0.25, 0.25, 0.27, null], "900 K": [0.26, 0.26, 0.28, null]}, "seebeck_mass_in_electron_masses": {"300 K": [0.24, 0.24, 0.25, null], "600 K": [0.24, 0.24, 0.25, null], "900 K": [0.24, 0.24, 0.25, null]}, "highest_power_factor_over_relaxation_time_1e10_W_per_m_K2_s": {"300 K": 2.0, "600 K": 5.6, "900 K": 10}, "doping_at_that_power_factor_per_cm3": {"300 K": 1e+19, "600 K": 3e+19, "900 K": 5e+19}, "seebeck_coefficient_at_that_power_factor_microvolt_per_K": {"300 K": -131, "600 K": -133, "900 K": -134}, "gap_of_these_bands_eV": 2.97}, "structure": {"cell": {"a": 6.428, "b": 6.544, "c": 3.043}, "sites": [["Sn", "2a", 0, 0, 0], ["Ge", "2c", 0.5, 0, 0.5], ["O", "4h", 0.2084, 0, 0.5], ["O", "4i", 0, 0.3166, 0]], "relaxed_in": "r²SCAN", "starting_structure": "a calculated one from the Open Quantum Materials Database"}, "ground_state": {"method": "r²SCAN", "program": "dft", "energy_above_hull_meV_per_atom": 51, "magnetic_order": "none"}, "notes_on_the_results": {"notes": ["The bands are r²SCAN's, corrected by a fit to HSE06's own levels at 76 k-points. Near the edges the fit misses a point that is left out of it by about 3 meV, on average.", "The bands have a gap of 2.97 eV, against a gap of 1.84 eV in r²SCAN with spin–orbit coupling.", "Within 0.3 eV of their bottom, the conduction bands have minima at Γ (one valley).", "A null Seebeck coefficient at one doping is where the Fermi level would lie over 0.5 eV beyond the gap, which wasn't calculated.", "The remaining notes are on the crystal's structure and ground state.", "The crystal's relaxation began in space group P2/m with 6 atoms in the primitive cell, and ended within 0.03 Å of the higher symmetry of space group Cmmm."], "on_the_method": {"known_error": "In our only tests with gaps over 1 eV in r²SCAN, on three oxides and TiCoSb, whose gaps reach 2.2 eV, it fell short of all 14 measured coefficients, typically by a third."}}, "run_times": {"this_property": ["r²SCAN+SOC single point with band energies, 2 runs (6 atoms, 128 k-points): 7 s (bands at 62 k-points) and 14 s (bands at 168 k-points) on 16 vCPUs (AMD EPYC).", "r²SCAN+SOC single point with band energies, 2 runs (6 atoms, 128 k-points): 14 s (bands at 28 k-points) and 16 s (bands at 48 k-points) on 4 vCPUs (AMD EPYC).", "Gaussian-process model of a hybrid's correction to the bands, 3 runs: 1 s each on 4 vCPUs (Intel Xeon), summing to 3 s.", "HSE06+SOC single point with band energies, 2 runs (6 atoms, 72 k-points, light settings): 32 s (bands at 20 k-points) and 38 s (bands at 28 k-points) on 16 vCPUs (AMD EPYC).", "BoltzTraP2, band interpolation and Boltzmann transport (6 atoms, 4 bands, 258 irreducible k-points): 9 s on 4 vCPUs (Intel Xeon).", "BoltzTraP2, band interpolation and search for valleys (6 atoms, 4 bands, 258 irreducible k-points): 7 s on 4 vCPUs (Intel Xeon).", "Together these used 28 vCPU-minutes."]}}